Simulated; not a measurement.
{"formula": "Sr2MnMoO6", "space_group": "P1", "property": "altermagnetism and spin splitting", "method": {"name": "r²SCAN+U (U = 1.7 eV on Mn and 2.7 eV on Mo)", "program": "dft", "known_error": "Its classing of a given order agreed with a second analysis for all 137 antiferromagnets in our tests, so it is as sure as the calculated order and structure."}, "notes": ["The remaining notes are on the crystal's structure and ground state.", "The gap in r²SCAN+U may be too narrow, but a U on Mo or W can also open a gap in a crystal that is really a metal.", "r²SCAN+U can choose the wrong magnetic order, or give one to a crystal that really has none."], "caution": "The crystal's structure or ground state is in some doubt; see the notes after the results.", "structure": {"cell": {"a": 5.591, "b": 5.678, "c": 9.78, "alpha": 73.02, "beta": 72.82, "gamma": 59.67}, "sites": [["Sr", "1a", 0, 0, 0], ["Sr", "1a", 0.2309, 0.2261, 0.2698], ["Sr", "1a", 0.4816, 0.4804, 0.5346], ["Sr", "1a", 0.7431, 0.7534, 0.7556], ["Mn", "1a", 0.1147, 0.1161, 0.6403], ["Mn", "1a", 0.6153, 0.6168, 0.1389], ["Mo", "1a", 0.3666, 0.3753, 0.8978], ["Mo", "1a", 0.8581, 0.8536, 0.3837], ["O", "1a", 0.0199, 0.5354, 0.0318], ["O", "1a", 0.0144, 0.9531, 0.4912], ["O", "1a", 0.1932, 0.6937, 0.2559], ["O", "1a", 0.2125, 0.2923, 0.7808], ["O", "1a", 0.2674, 0.757, 0.7556], ["O", "1a", 0.4556, 0.0231, 0.0291], ["O", "1a", 0.4895, 0.0271, 0.5205], ["O", "1a", 0.5613, 0.4808, 0.9765], ["O", "1a", 0.6654, 0.7341, 0.3092], ["O", "1a", 0.7513, 0.1901, 0.2542], ["O", "1a", 0.7509, 0.1988, 0.7541], ["O", "1a", 0.9653, 0.4912, 0.5216]], "relaxed_in": "r²SCAN+U (U = 1.7 eV on Mn and 2.7 eV on Mo)", "starting_structure": "a calculated one from the Materials Project"}, "values": {"is_altermagnet": false, "largest_spin_moment_within_a_sphere_μB": 4.03}, "measured": ["Measured on Sr2MnMoO6 (P21/c): ordered moment 4.17 μB (for Mn, 1.8 K, neutron powder diffraction)."], "ground_state": {"method": "r²SCAN+U", "program": "dft", "energy_above_hull_meV_per_atom": 11, "magnetic_order": "antiferromagnetic"}, "notes_on_the_results": {"notes": ["In the calculated order, spins are parallel out to 3.89 Å, and opposed in all of the Mn2–Mo1 pairs at 3.91 Å and in all of the Mn1–Mo1 pairs at 3.97 Å. An element's sites are numbered as they come in the structure. The real crystal's pattern can be another.", "It isn't an altermagnet, since a translation takes one spin's atoms to the other's, which makes the two spins' bands the same at every k-point. None of the orders that were searched is one.", "The remaining notes are on the crystal's structure and ground state.", "Started from a learned potential's guess instead, DFT relaxes the crystal into another form, with space group C2/m and 12.83 Å³ per atom, which is 8 meV per atom lower.", "The crystal lies 11 meV per atom above another structure of this formula, a measured one (COD 1532956) in space group P2_1/c."]}}